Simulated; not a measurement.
{"formula": "Lu3Al5O12", "space_group": "Ia-3d", "property": "point defect", "of": {"defect": "O vacancy"}, "method": {"name": "r²SCAN supercell at one k-point, searched from several starting structures in PBEsol, corrected for its size, and set against HSE06's band edges", "program": "VASP 6.6.1, with our DFT code for the band edges and the permittivity, and pydefect 0.10.1 for the correction", "known_error": "Seven anion vacancies' levels were 0.6 eV from measured ones on average; formation energies were 0.5 eV off for Schottky and Frenkel pairs, nearly all in halides, and a like calculation of neutral oxygen vacancies was 0.8 eV off."}, "notes": ["Charges from +2 to 0 were calculated, in a supercell of 80 atoms whose images lie 10.3 Å apart. There, at one mean-value k-point, away from Γ, VASP relaxed eight defect structures with PBEsol, and then, with r²SCAN, the best at each charge that the defect held. A relaxation stops, often at its first step in the second functional, once it is predicted to gain under 4 meV more in the first or 8 meV in the second, and that gain is counted. One that runs out of steps may have up to 50 meV left. The size correction (after Kumagai and Oba) uses a static permittivity of 11.7.", "The remaining notes are on the crystal's structure and ground state.", "The gap in r²SCAN is typically 20 to 30% too narrow, by our tests."], "caution": "Some of these results are doubtful; see the notes after them.", "structure": {"cell": {"a": 11.898}, "sites": [["Lu", "24c", 0.125, 0, 0.25], ["Al", "16a", 0, 0, 0], ["Al", "24d", 0.375, 0, 0.25], ["O", "96h", 0.0298, 0.0522, 0.6495]], "relaxed_in": "r²SCAN", "starting_structure": "a calculated one from the Materials Project"}, "values": {"host_band_gap_eV": 6.64, "stable_charges": [2, 1, 0], "further_charges_may_be_stable": true, "transition_levels": [{"charges": "+2/+1", "above_valence_band_eV": 3.43, "below_conduction_band_eV": 3.2}, {"charges": "+1/0", "above_valence_band_eV": 3.93, "below_conduction_band_eV": 2.71}], "formation_energy_with_fermi_level_at_valence_band_top_eV": {"+2": -5.97, "+1": -2.54, "0": 1.39}, "formation_energy_with_fermi_level_in_mid_gap_eV": 0.66, "growth_for_these_energies": {"favours_the_defect": "most", "chemical_potentials_from_elements_at_0_K_eV": {"O": -5.53}, "in_equilibrium_with": ["solid LuAl₃ from the Materials Project", "solid Lu₂O₃ from the Materials Project"]}, "opposite_growth": {"chemical_potentials_from_elements_at_0_K_eV": {"O": -1.1}, "in_equilibrium_with": ["O₂ gas at 1000 K and 1 bar"], "adds_to_formation_energy_eV": 4.43}, "unpaired_electrons": {"+2": 0, "+1": 1, "0": 0}, "capture_of_a_carrier": {"charge_before": 1, "captures": "hole", "zero_phonon_line_eV": 3.43, "relaxation_energy_eV": 1.78, "mean_phonon_energy_meV": 50, "huang_rhys_factor": 35.7, "classical_barrier_to_nonradiative_capture_eV": 0.38, "emission_peak_if_radiative_eV": 1.65, "emission_width_at_300_K_eV": 0.81}}, "ground_state": {"method": "r²SCAN", "program": "our DFT code", "energy_above_hull_meV_per_atom": 0, "magnetic_order": "none"}, "notes_on_the_results": {"notes": ["Aligned by the mean electrostatic potential, HSE06's valence-band top lies 1.00 eV below r²SCAN's, and its conduction-band bottom 0.35 eV above r²SCAN's, whose gap is 5.29 eV with the supercell's settings. Unless it is said below, a deep level stays put while those edges move, so its depth changes by that edge's shift.", "At a charge of +2, its 2 nearest Al (at first 1.76 to 1.92 Å away) move by 0.2 to 0.9 Å outwards. At a charge of +1, with one unpaired electron and 49% of the atoms' spin on one Al, one Lu and one O, its 2 nearest Al (at first 1.76 to 1.92 Å away) move about 0.1 Å outwards. At a charge of 0, its 2 nearest Al (at first 1.76 to 1.92 Å away) move by up to 0.2 Å inwards.", "At a charge of +1 the defect can capture a hole from the valence-band top, which frees 3.43 eV. The atoms then move, by 5.9 amu^½ Å in mass-weighted distance, and give 1.78 eV to phonons, so the emission peaks at 1.65 eV. Of that relaxation, 0.47 eV is the correction for the cell's size, mostly for the ions' polarisation beyond it. The motion and its forces are only those within the cell. By the forces that set off that motion, the phonons' mean energy is 50 meV, and so the Huang–Rhys factor is 36. That makes the band 0.70 eV wide at half its height in the cold, and 0.81 eV at 300 K. The two states' parabolas cross 0.38 eV up, which is the classical barrier to capture without light. Any error in HSE06's gap passes into these energies. Stiff modes rule the phonons' mean energy, so the Huang–Rhys factor is a lower bound. In our tests in GaN, this method's emission peaks were 0.15 to 0.9 eV too low.", "No run was made at a negative charge, since the search stops where PBEsol shows no level of the defect's own for more electrons, so such a state isn't ruled out.", "O₂ is taken as no richer than at 1000 K and 1 bar, and all else is at 0 K. With the Fermi level less than 2.99 eV above the valence-band top its energy is below zero, so it would form until it had pushed the Fermi level back.", "HSE06 often makes so wide a gap too narrow, by a few tenths of an eV or, in the widest, by over 2 eV, so levels may lie further from one edge or both than is given, and one just inside the true gap may be missed. The edges' error also passes into the formation energies of charged states, and of those with a shallow or localised carrier."]}, "run_times": {"this_property": ["Our DFT code, r²SCAN single point (80 atoms, 3×3×3 k-mesh): 28 s on 4 vCPUs (Intel Xeon 6975P-C).", "Our DFT code, HSE06 single point (80 atoms, 2×2×2 k-mesh): 4.0 min on 16 vCPUs (Intel Xeon).", "Our DFT code, r²SCAN single point with band energies (80 atoms, 3×3×3 k-mesh, bands at 4 k-points): 29 s on 4 vCPUs (AMD EPYC).", "Our DFT code, r²SCAN DFPT Γ-point phonons, permittivity and Born charges with their ground state (80 atoms, 3×3×3 k-mesh, further k-points of its own for the field's response): 3.8 min on 16 vCPUs (AMD EPYC).", "pydefect, finite-size charge corrections, 8 runs: 2 to 3 s each on 4 vCPUs (AMD EPYC), summing to 17 s.", "Its runs, timed or not, include those on the perfect crystal, and any on an element, but not those behind its hull of competing phases."]}}